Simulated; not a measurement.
{"formula": "NH4MnF3", "space_group": "Pnma", "property": "orbital make-up of the electronic states", "method": {"name": "r²SCAN+U (U = 1.7 eV on Mn), with Löwdin's projections of the states", "program": "our DFT code", "known_error": "In our tests on eleven compounds of Cr to Ni, VASP's U, which acts on other orbitals than our DFT code's, gave the d states 1 to 9 points more of the valence edge, in one made the lowest empty state another band's, and moved the d states' centre up by up to 0.4 eV and the anion's p down by up to 0.6 in the five where those were compared, while another choice of orbitals often changes a share by 10 to 60% of itself."}, "notes": ["Our DFT code projects the states on free atoms' orbitals, made orthogonal by Löwdin's method, and our own script averages over energy, so counts and shares are approximate.", "A shell's centre is the mean energy of the middle 80% of its filled states, over all its element's atoms, and its marks are the means around their 10% and 90% points. Its count includes its share of the bonds, so a formally empty shell has one too.", "What a shell has below the lowest energy that is counted, as in the 2s bands of N, O and F, is left out, so its count can be short.", "Energies are from the valence-band top, and states are counted down to −12 eV. A shell may have gaps between its marks, so its centre is a mean and needn't be a level. Weight in a distant band can pull a mark far out, and the centre too.", "The U lowers the filled states of the shell that it acts on and raises the empty ones, so these figures depend on its size.", "The shares of the highest filled and the lowest empty state are means over any states that are degenerate with them. Those within 0.3 eV can differ, since a flatter band nearby can outweigh that state.", "The remaining notes are on the crystal's structure and ground state.", "In our tests on five chlorides and bromides, the gap in r²SCAN with a U was up to 1.5 eV too narrow. We have tested no fluoride, whose gap may be several eV too narrow.", "r²SCAN+U can choose the wrong magnetic order, or give one to a crystal that really has none."], "caution": "Some of these results are doubtful; see the notes after them.", "structure": {"cell": {"a": 5.931, "b": 8.588, "c": 5.941}, "sites": [["N", "4c", 0.0009, 0.25, 0.502], ["H", "4c", 0.0306, 0.25, 0.6724], ["H", "4c", 0.3296, 0.25, 0.0211], ["H", "8d", 0.0709, 0.1526, 0.429], ["Mn", "4a", 0, 0, 0], ["F", "4c", 0.0192, 0.25, 0.9771], ["F", "8d", 0.2237, 0.0117, 0.2763]], "relaxed_in": "r²SCAN+U (U = 1.7 eV on Mn)", "starting_structure": "a calculated one from the Materials Project"}, "values": {"filled_shells": {"N 2p": {"electrons_per_atom": 4.2, "centre_eV": -7.99, "lower_mark_eV": -8.3, "upper_mark_eV": -5.5}, "H 1s": {"electrons_per_atom": 0.4, "centre_eV": -8.07, "lower_mark_eV": -8.3, "upper_mark_eV": -7.6}, "Mn 3d": {"electrons_per_atom": 5.1, "centre_eV": -1.57, "lower_mark_eV": -4.8, "upper_mark_eV": -0.1}, "F 2p": {"electrons_per_atom": 5.7, "centre_eV": -3.94, "lower_mark_eV": -5.4, "upper_mark_eV": -2.7}}, "shares_within_0.3_eV_of_the_valence_band_top_percent": {"Mn 3d": 73, "F 2p": 24, "the rest": 3}, "shares_within_0.3_eV_of_the_conduction_band_bottom_percent": {"H 1s": 19, "F 2p": 1, "the rest": 79}, "shares_of_the_highest_filled_state_percent": {"Mn 3d": 71, "F 2p": 27, "the rest": 2}, "shares_of_the_lowest_empty_state_percent": {"H 1s": 19, "the rest": 81}}, "ground_state": {"method": "r²SCAN+U", "program": "our DFT code", "energy_above_hull_meV_per_atom": 0, "magnetic_order": "antiferromagnetic"}, "notes_on_the_results": {"notes": ["The rest of the states lies in shells that aren't named, such as most elements' outer s, or in no orbital, as between the atoms. At the conduction-band bottom it is so large that the named shells are a poor description. Most metals' empty p shells aren't projected on, so their neighbours' counts and shares take in part of that weight."]}, "run_times": {"this_property": ["Our DFT code, r²SCAN+U single point with density of states (36 atoms, 75 k-points, 700-point k-mesh for the density of states, spin-polarised): 55 s on 16 vCPUs (AMD EPYC)."]}}